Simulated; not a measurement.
{"formula": "SrMoON2", "space_group": "P2_1/c", "property": "relaxed structure and formation energy", "method": {"name": "r²SCAN", "program": "dft", "known_error": "On compounds other than oxides and halides in our tests, it missed measured formation enthalpies by 0.06 eV per atom and volumes by 1.6% on average. Its competing phases and elements may have used any of our builds. Put on one zero, their energies agreed within 0.13 meV per atom in nine of ten, but about one magnetic run in fifty ended in another state."}, "notes": ["The hull is built from a list of measured and predicted phases of these elements, in the same method. Most of those were relaxed by a learned potential and then loosely by DFT, which in a few left the potential's cell as it was.", "In our tests the cohesive energies of 22 transition metals missed by 0.4 eV per atom on average, and a compound carries its elements' errors in proportion.", "A label such as Sr1 counts that element's sites, in the structure's order.", "The formation energy is relative to fcc Sr (ferromagnetic in r²SCAN, unlike the real metal; the moments lower that metal by about 8 meV per Sr atom), bcc Mo, O₂ molecules and N₂ molecules.", "Our list of phases has no other structure of this formula, so none was compared."], "structure": {"cell": {"a": 8.027, "b": 8.225, "c": 11.302, "beta": 135.06}, "sites": [["Sr", "4e", -0.0045, 0.23, 0.5002], ["Sr", "4e", 0.4758, 0.2451, 0.9953], ["Mo", "4e", 0.0373, 0.5263, 0.2803], ["Mo", "4e", 0.4833, 0.0208, 0.2622], ["O", "4e", 0.2467, 0.0255, 0.755], ["O", "4e", 0.2405, 0.0367, 0.5076], ["N", "4e", 0.0369, 0.7418, 0.2734], ["N", "4e", 0.2647, 0.004, 0.2671], ["N", "4e", 0.2413, 0.0123, 0.002], ["N", "4e", 0.4702, 0.7334, 0.2274]], "relaxed_in": "r²SCAN", "before_relaxation": {"source": "a calculated one from the Open Quantum Materials Database", "space_group": "P2_1/c", "cell": {"a": 8.011, "b": 8.176, "c": 11.324, "beta": 134.73}, "sites": [["Sr", "4e", 0.0012, 0.2348, 0.4992], ["Sr", "4e", 0.4791, 0.2488, 0.9923], ["Mo", "4e", 0.0387, 0.5242, 0.2794], ["Mo", "4e", 0.4851, 0.0198, 0.2601], ["O", "4e", 0.238, 0.0371, 0.7433], ["O", "4e", 0.2515, 0.0392, 0.5048], ["N", "4e", 0.0477, 0.7442, 0.2743], ["N", "4e", 0.2503, 0.0131, 0.2524], ["N", "4e", 0.2542, 0.0142, 0.0023], ["N", "4e", 0.4583, 0.7357, 0.2257]]}}, "values": {"formation_energy_eV_per_atom": -1.465, "energy_above_hull_meV_per_atom": 6, "cohesive_energy_eV_per_atom": 5.43, "band_gap_eV": 0.84, "gap_is_direct": true, "least_direct_gap_eV": 0.84, "density_g_per_cm3": 5.74, "volume_Å3_per_atom": 13.18, "magnetic_order": "none", "dimensions_of_bonding": 3, "is_polar": false, "nearest_neighbours_Å": {"Mo–N": 1.77, "Mo–O": 1.93, "Sr–O": 2.48}, "neighbours": {"Sr1": "4 O at 2.48 to 2.93 Å and 8 N at 2.64 to 3.10 Å [SrO₄N₈ cuboctahedron]", "Sr2": "3 O (1 at 2.64, 1 at 2.68 and 1 at 3.00 Å) and 8 N at 2.72 to 3.09 Å [1 more O at 3.32 Å]", "Mo1 and Mo2": "4 N (2 at 1.77 to 1.80, 1 at 2.08 to 2.09 and 1 at 2.39 Å) and 2 O (1 at 1.93 to 1.94 and 1 at 2.30 to 2.34 Å) [MoN₄O₂ octahedron, uneven bonds, angles 76 to 104°]", "O1": "2 Mo at 1.94 and 2.34 Å (158° apart) and 4 Sr (2 at 2.64, 1 at 2.93 and 1 at 3.00 Å)", "O2": "2 Mo at 1.93 and 2.30 Å and 3 Sr (1 at 2.48, 1 at 2.68 and 1 at 2.86 Å)", "N1 and N4": "2 Mo (1 at 1.77 and 1 at 2.39 Å) (169 to 170° apart) and 4 Sr at 2.64 to 3.05 Å", "N2 and N3": "2 Mo (1 at 1.80 and 1 at 2.08 to 2.09 Å) (165 to 172° apart) and 4 Sr at 2.72 to 3.10 Å"}, "shortest_distances_of_other_pairs_Å": {"Sr–Mo": 3.3, "Sr–Sr": 3.79, "Mo–Mo": 3.85}, "lowest_mixture_of_other_formulas": [{"formula": "SrMoO2N", "space_group": "Pmma", "share_of_atoms": 0.5, "formation_energy_eV_per_atom": -2.136, "structure_is_from": "our own calculations"}, {"formula": "Sr2Mo2N5", "space_group": "Pmm2", "share_of_atoms": 0.45, "formation_energy_eV_per_atom": -0.892, "structure_is_by_analogy": true}, {"formula": "N2", "space_group": "Pa-3", "share_of_atoms": 0.05, "formation_energy_eV_per_atom": -0.016, "structure_is_from": "the Materials Project"}], "energy_above_that_mixture_meV_per_atom": 6}, "notes_on_the_results": {"notes": ["DFT reaches this structure both by itself and after a learned potential has taken the relaxation's first steps. No distortion of lower symmetry was looked for, except any that an order of spins or orbitals brings, so the crystal may be unstable against one.", "Through its 4 O and 8 N, Sr1 shares faces with 6 Sr and 8 Mo, and corners with 11 Sr. Through its 3 O and 8 N, Sr2 shares faces with 5 Sr and 6 Mo, edges with 1 Sr and 2 Mo, and corners with 11 Sr. Through its 2 O and 4 N, each Mo shares faces with 7 Sr, an edge with 1 Sr, and corners with 6 Mo (Mo–N/O–Mo 158 to 172°).", "No moments survive from a start with parallel spins.", "The band gap is direct, at Γ.", "At its size, the gap in r²SCAN is typically 20 to 40% too narrow, by our tests, and can be under half the real one."]}, "run_times": {"relaxation_and_ground_state": ["The learned potential PET-MAD, first guess at the structure, which DFT may not use (40 atoms): 11 s on 4 vCPUs (AMD EPYC).", "r²SCAN single point, 5 runs (40 atoms): from 16 s to 51 s (both of those: 128 k-points) on 16 vCPUs, summing to 2.6 min.", "r²SCAN relaxation, 2 runs (40 atoms): 10 s (3×3×3 k-mesh, 8 steps) and 74 s (36 k-points, 12 steps) on 16 vCPUs.", "r²SCAN single point with band energies, 2 runs (40 atoms, 48 k-points): 28 s (bands at 11 k-points) and 57 s (bands at 111 k-points) on 16 vCPUs (Intel Xeon).", "Together these used 87 vCPU-minutes."]}}